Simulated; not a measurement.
{"formula": "BaTh(PO4)2", "space_group": "C2/c", "property": "phonon spectrum", "method": {"name": "harmonic phonons by finite displacements in r²SCAN", "program": "The DFT code for the forces and phonopy 4.13 for the interpolation, with our own scripts for the force constants and sums", "known_error": "In our tests of r²SCAN on insulators without moments, the highest optical frequency at Γ, without any longitudinal shift, was typically 1.3% from the measured one (91 crystals) and the entropy at 298 K 1.2% (62), with nine in ten within about 6 and 4%, but one soft polar mode was 30% too low."}, "notes": ["The force constants are from frozen waves at 6 distinct wavevectors, on a superlattice that is at least 10 Å across.", "The LO–TO splitting is from Born charges and ε∞ found by perturbation theory with r²SCAN.", "The optical frequencies at Γ are without the shift of the longitudinal modes.", "The sums over the modes are given whether or not the crystal survives to each temperature, and leave out anharmonicity and thermal expansion.", "An instability between the calculated wavevectors could be missed, as could a weak one to a uniform strain.", "The Debye temperature is that of a Debye spectrum with the same mean frequency, and can lie far from the usual one, which rests on the sound waves.", "The dispersion's lines are in the reciprocal axes of the conventional cell, and run from Γ up to the wave that doubles the primitive cell. A point with * is interpolated, which is least sure for the lowest branches, and can make a real mode imaginary. At ζ = 0 the longitudinal modes have their shift for that direction.", "Wavevectors q are in the reciprocal axes of the conventional cell.", "The vibrations are calculated without spin–orbit coupling, which can shift them with such heavy atoms.", "The remaining notes are on the crystal's structure and ground state.", "The gap in r²SCAN is typically 20 to 30% too narrow, by our tests.", "With spin–orbit coupling a gap in r²SCAN is usually too narrow, so it needn't be nearer the real one than the gap without."], "values": {"has_imaginary_modes": false, "highest_frequency_cm-1": 1148, "optical_frequencies_at_gamma_cm-1": [50, 59, 68, 72, 79, 81, 87, 94, 100, 109, 129, 148, 159, 179, 181, 184, 184, 189, 195, 196, 203, 210, 211, 218, 229, 229, 230, 238, 251, 259, 261, 265, 272, 400, 411, 415, 417, 442, 443, 458, 488, 531, 535, 544, 555, 559, 559, 566, 569, 597, 608, 613, 640, 943, 945, 945, 951, 999, 1003, 1004, 1011, 1013, 1014, 1030, 1037, 1043, 1045, 1045, 1105], "highest_longitudinal_frequency_at_gamma_cm-1": 1148, "frequencies_at_zone_boundary_cm-1": {"q = (1, 0, 0)": [30, 31, 43, 47, 53, 62, 66, 79, 87, 100, 101, 108, 126, 144, 145, 159, 160, 171, 185, 187, 189, 194, 201, 203, 213, 218, 220, 235, 239, 239, 242, 244, 256, 260, 265, 285, 405, 406, 407, 431, 438, 443, 459, 489, 532, 539, 544, 551, 558, 559, 568, 568, 602, 616, 627, 642, 943, 944, 944, 952, 999, 1000, 1004, 1009, 1012, 1020, 1024, 1045, 1046, 1048, 1083, 1110], "q = (0, 0, 1/2)": [40, 40, 46, 46, 58, 58, 69, 69, 78, 78, 105, 105, 130, 130, 163, 163, 177, 177, 183, 183, 195, 195, 207, 207, 210, 210, 222, 222, 234, 234, 253, 253, 260, 260, 284, 284, 413, 413, 415, 415, 442, 442, 474, 474, 537, 537, 557, 557, 559, 559, 568, 568, 600, 600, 630, 630, 943, 943, 948, 948, 1003, 1003, 1012, 1012, 1021, 1021, 1040, 1040, 1044, 1044, 1106, 1106], "q = (1, 0, 1/2)": [46, 46, 52, 52, 59, 59, 62, 62, 90, 90, 101, 101, 137, 137, 157, 157, 177, 177, 181, 181, 187, 187, 199, 199, 221, 221, 228, 228, 234, 234, 243, 243, 256, 256, 282, 282, 407, 407, 423, 423, 441, 441, 477, 477, 537, 537, 544, 544, 557, 557, 568, 568, 617, 617, 624, 624, 943, 943, 948, 948, 997, 997, 1008, 1008, 1020, 1020, 1040, 1040, 1056, 1056, 1090, 1090], "q = (1/2, 1/2, 1/2)": [47, 52, 60, 63, 64, 70, 81, 81, 88, 93, 104, 106, 128, 134, 155, 158, 167, 172, 179, 179, 192, 201, 207, 209, 216, 219, 224, 226, 239, 239, 243, 244, 264, 270, 281, 282, 391, 398, 415, 423, 449, 455, 481, 490, 529, 530, 544, 546, 560, 560, 577, 579, 608, 609, 613, 616, 943, 943, 946, 946, 994, 1000, 1005, 1007, 1015, 1021, 1030, 1030, 1056, 1062, 1121, 1128], "q = (1/2, 1/2, 0)": [52, 52, 61, 65, 70, 76, 82, 89, 90, 97, 100, 101, 126, 141, 152, 159, 160, 167, 177, 181, 187, 200, 206, 216, 221, 221, 223, 227, 234, 242, 250, 252, 254, 268, 274, 279, 389, 399, 416, 436, 444, 451, 484, 486, 530, 531, 543, 549, 555, 562, 569, 588, 606, 610, 613, 617, 942, 943, 944, 948, 994, 994, 1005, 1009, 1015, 1025, 1027, 1040, 1049, 1065, 1111, 1136]}, "dispersion_cm-1": {"(ζ, 0, 0)": {"ζ = 0": [0, 0, 0, 51, 59, 68, 73, 79, 81, 87, 94, 101, 129, 137, 148, 159, 179, 181, 184, 188, 189, 195, 203, 211, 211, 218, 229, 229, 230, 238, 248, 251, 259, 261, 265, 272, 400, 411, 415, 417, 442, 443, 458, 488, 531, 540, 544, 555, 559, 559, 566, 569, 608, 613, 627, 640, 943, 945, 945, 951, 1002, 1003, 1004, 1011, 1013, 1029, 1030, 1037, 1045, 1045, 1083, 1105], "ζ = 1/2*": [16, 19, 49, 49, 57, 61, 70, 71, 80, 94, 100, 104, 134, 134, 149, 159, 168, 176, 185, 188, 192, 196, 199, 207, 216, 217, 222, 229, 235, 242, 246, 248, 254, 260, 266, 279, 401, 406, 413, 426, 441, 443, 458, 489, 531, 539, 544, 553, 558, 559, 567, 568, 605, 615, 627, 641, 943, 944, 945, 952, 1000, 1000, 1007, 1008, 1013, 1025, 1026, 1042, 1046, 1048, 1083, 1107], "ζ = 1": [30, 31, 43, 47, 53, 62, 66, 79, 87, 100, 101, 108, 126, 144, 145, 159, 160, 171, 185, 187, 189, 194, 201, 203, 213, 218, 220, 235, 239, 239, 242, 244, 256, 260, 265, 285, 405, 406, 407, 431, 438, 443, 459, 489, 532, 539, 544, 551, 558, 559, 568, 568, 602, 616, 627, 642, 943, 944, 944, 952, 999, 1000, 1004, 1009, 1012, 1020, 1024, 1045, 1046, 1048, 1083, 1110]}, "(0, ζ, 0)": {"ζ = 0": [0, 0, 0, 50, 64, 68, 72, 81, 85, 87, 94, 100, 109, 131, 148, 159, 179, 181, 184, 189, 195, 196, 200, 203, 211, 218, 219, 229, 230, 238, 251, 259, 261, 265, 268, 304, 400, 411, 415, 431, 442, 443, 458, 488, 531, 535, 554, 555, 559, 564, 566, 569, 597, 608, 626, 640, 943, 945, 945, 951, 999, 1004, 1011, 1011, 1013, 1014, 1030, 1043, 1045, 1045, 1100, 1148], "ζ = 1/2*": [48, 54, 61, 70, 71, 76, 78, 84, 96, 97, 100, 101, 127, 140, 151, 158, 168, 168, 174, 179, 187, 200, 205, 218, 218, 222, 225, 227, 236, 237, 248, 252, 254, 270, 273, 279, 390, 397, 417, 436, 444, 451, 483, 486, 529, 532, 542, 549, 557, 561, 569, 588, 605, 611, 613, 617, 942, 943, 944, 949, 994, 995, 1003, 1012, 1013, 1022, 1026, 1041, 1047, 1069, 1110, 1136], "ζ = 1": [30, 31, 43, 47, 53, 62, 66, 79, 87, 100, 101, 108, 126, 144, 145, 159, 160, 171, 185, 187, 189, 194, 201, 203, 213, 218, 220, 235, 239, 239, 242, 244, 256, 260, 265, 285, 405, 406, 407, 431, 438, 443, 459, 489, 532, 539, 544, 551, 558, 559, 568, 568, 602, 616, 627, 642, 943, 944, 944, 952, 999, 1000, 1004, 1009, 1012, 1020, 1024, 1045, 1046, 1048, 1083, 1110]}, "(0, 0, ζ)": {"ζ = 0": [0, 0, 0, 54, 59, 68, 75, 79, 81, 87, 94, 109, 126, 129, 148, 178, 179, 181, 184, 188, 189, 195, 201, 203, 211, 211, 218, 229, 229, 230, 251, 259, 261, 264, 272, 297, 411, 411, 415, 417, 442, 443, 459, 488, 534, 544, 555, 559, 559, 560, 566, 569, 597, 608, 613, 640, 943, 945, 945, 951, 1003, 1004, 1011, 1012, 1013, 1030, 1037, 1042, 1045, 1045, 1105, 1105], "ζ = 1/4*": [18, 26, 36, 53, 59, 61, 72, 78, 78, 79, 100, 108, 127, 131, 153, 173, 177, 179, 184, 184, 194, 196, 205, 207, 207, 210, 219, 226, 230, 233, 252, 257, 258, 263, 276, 293, 412, 413, 415, 417, 442, 442, 463, 484, 534, 541, 556, 559, 559, 560, 567, 569, 598, 604, 620, 637, 943, 944, 946, 950, 1003, 1004, 1011, 1012, 1016, 1027, 1038, 1042, 1044, 1044, 1105, 1105], "ζ = 1/2": [40, 40, 46, 46, 58, 58, 69, 69, 78, 78, 105, 105, 130, 130, 163, 163, 177, 177, 183, 183, 195, 195, 207, 207, 210, 210, 222, 222, 234, 234, 253, 253, 260, 260, 284, 284, 413, 413, 415, 415, 442, 442, 474, 474, 537, 537, 557, 557, 559, 559, 568, 568, 600, 600, 630, 630, 943, 943, 948, 948, 1003, 1003, 1012, 1012, 1021, 1021, 1040, 1040, 1044, 1044, 1106, 1106]}}, "density_of_states": {"bin_width_cm-1": 100, "percent_of_modes": [14, 16, 19, 1, 10, 11, 6, 0, 0, 8, 12, 2]}, "mean_frequency_cm-1": 451, "mean_frequency_by_element_cm-1": {"Ba": 76, "Th": 119, "P": 640, "O": 492}, "debye_temperature_of_the_mean_frequency_K": 866, "widest_gap_cm-1": 300, "branch_groups": [{"branches": 36, "range_cm-1": [0, 304], "kinetic_energy_percent": {"O": 56, "Ba": 17, "Th": 16, "P": 11}}, {"branches": 8, "range_cm-1": [389, 490], "kinetic_energy_percent": {"O": 98}}, {"branches": 8, "range_cm-1": [528, 588], "kinetic_energy_percent": {"O": 77, "P": 22}}, {"branches": 4, "range_cm-1": [597, 642], "kinetic_energy_percent": {"O": 80, "P": 20}}, {"branches": 4, "range_cm-1": [942, 952], "kinetic_energy_percent": {"O": 98}}, {"branches": 12, "range_cm-1": [994, 1148], "kinetic_energy_percent": {"O": 57, "P": 43}}], "zero_point_energy_meV_per_atom": 83.9, "vibrational_free_energy_meV_per_atom": {"50 K": 84, "100 K": 81, "200 K": 71, "298 K": 53, "600 K": -33, "1000 K": -199}, "vibrational_entropy_J_per_K_mol_atoms": {"50 K": 2.3, "100 K": 6.4, "200 K": 14.0, "298 K": 20.1, "600 K": 33.8, "1000 K": 45.4}, "isochoric_heat_capacity_J_per_K_mol_atoms": {"50 K": 3.9, "100 K": 8.2, "200 K": 13.6, "298 K": 17.0, "600 K": 21.8, "1000 K": 23.7}, "isochoric_specific_heat_at_298_K_J_per_g_K": 0.364, "mean_on_site_force_constant_N_per_m": {"Ba": 60, "Th": 300, "P": 1007, "O": 321}, "rms_displacement_along_one_axis_at_298_K_Å": {"Ba": 0.119, "Th": 0.083, "P": 0.081, "O": 0.103}, "rms_displacement_along_one_axis_at_0_K_Å": {"Ba": 0.043, "Th": 0.03, "P": 0.041, "O": 0.06}, "rms_displacement_by_axis_at_298_K_Å": {"Ba": {"a": 0.093, "b": 0.127, "c": 0.131}, "Th": {"a": 0.08, "b": 0.078, "c": 0.091}, "P": {"a": 0.082, "b": 0.079, "c": 0.082}, "O": {"a": 0.099, "b": 0.103, "c": 0.108}}}, "structure": {"cell": {"a": 12.769, "b": 5.453, "c": 9.544, "beta": 101.76}, "sites": [["Ba", "4c", 0.25, 0.25, 0], ["Th", "4e", 0, 0.1774, 0.25], ["P", "8f", 0.0919, 0.2654, 0.6089], ["O", "8f", 0.0267, 0.1905, 0.9116], ["O", "8f", 0.1112, 0.4819, 0.1801], ["O", "8f", 0.1274, 0.2775, 0.4641], ["O", "8f", 0.1537, 0.0603, 0.7034]], "relaxed_in": "r²SCAN", "starting_structure": "a calculated one from the Materials Project"}, "ground_state": {"method": "r²SCAN", "program": "dft", "energy_above_hull_meV_per_atom": 0, "magnetic_order": "none"}, "notes_on_the_results": {"notes": ["The zone's boundary is listed only where a wave doubles the cell. The softest mode there has 56% of its kinetic energy on Th, 30% on O and 14% on P, and moves the atoms mostly along b."]}, "run_times": {"this_property": ["r²SCAN single point (24 atoms, 48 k-points): 25 s on 4 vCPUs (AMD EPYC).", "r²SCAN single point, 171 runs: from 10 s (24 atoms, 48 k-points) to 45 s (48 atoms, 24 k-points) on 16 vCPUs, summing to 69 min.", "r²SCAN DFPT permittivity and Born charges with their ground state (24 atoms, 30 k-points, further k-points of its own for the field's response): 13 s on 16 vCPUs (AMD EPYC).", "phonopy, phonon spectrum and thermal properties from given force constants (24 atoms): 11 s on 4 vCPUs (AMD EPYC).", "phonopy, phonon density of states from given force constants (24 atoms): 6 s on 4 vCPUs (AMD EPYC).", "phonopy, phonon dispersion from given force constants (24 atoms): 2 s on 4 vCPUs (AMD EPYC).", "Together these used 19 vCPU-hours."]}}